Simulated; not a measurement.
{"formula": "Rb2TeO4", "space_group": "C2/m", "property": "relaxed structure and formation energy", "method": {"name": "r²SCAN", "program": "dft", "known_error": "On oxides and halides in our tests, it missed measured formation enthalpies by 0.07 eV per atom and volumes by 1% on average. Its competing phases and elements may have used any of our builds. Put on one zero, their energies agreed within 0.13 meV per atom in nine of ten, but about one magnetic run in fifty ended in another state."}, "notes": ["A learned potential took the relaxation's first steps, and DFT finished it. No distortion of lower symmetry was looked for, except any that an order of spins or orbitals brings, so the crystal may be unstable against one.", "The values with spin–orbit coupling rest on a further run, with no atom moved. All the others leave it out.", "The hull is built from a list of measured and predicted phases of these elements, in the same method. Most of those were relaxed by a learned potential and then loosely by DFT, which in a few left the potential's cell as it was.", "A label such as Rb1 counts that element's sites, in the structure's order.", "The formation energy is relative to bcc Rb, trigonal Te and O₂ molecules.", "The gap in r²SCAN is typically 20 to 30% too narrow, by our tests."], "values": {"formation_energy_eV_per_atom": -1.515, "energy_above_hull_meV_per_atom": 0, "cohesive_energy_eV_per_atom": 3.68, "band_gap_eV": 3.39, "gap_is_direct": false, "least_direct_gap_eV": 3.53, "density_g_per_cm3": 4.12, "volume_Å3_per_atom": 20.9, "magnetic_order": "none", "formation_energy_with_spin_orbit_eV_per_atom": -1.507, "band_gap_with_spin_orbit_eV": 3.4, "least_direct_gap_with_spin_orbit_eV": 3.53, "dimensions_of_bonding": 3, "is_polar": false, "nearest_neighbours_Å": {"Te–O": 1.82, "Rb–O": 2.83}, "neighbours": {"Rb1": "8 O at 2.86 to 3.34 Å", "Rb2": "8 O at 2.83 to 3.34 Å", "Te": "4 O (3 at 1.82 and 1 at 1.83 Å) [TeO₄ tetrahedron]", "O1": "1 Te at 1.83 Å and 4 Rb (1 at 2.86, 1 at 3.01 and 2 at 3.34 Å)", "O2": "1 Te at 1.82 Å and 4 Rb (1 at 2.83, 1 at 2.92 and 2 at 3.34 Å)", "O3": "1 Te at 1.82 Å and 4 Rb at 2.91 to 3.10 Å"}, "shortest_distances_of_other_pairs_Å": {"Rb–Rb": 3.63, "Rb–Te": 3.68}, "lowest_mixture_of_other_formulas": [{"formula": "Rb6Te2O9", "space_group": "C2/c", "share_of_atoms": 0.607, "formation_energy_eV_per_atom": -1.559, "structure_is_from": "the Materials Project"}, {"formula": "Rb2Te2O7", "space_group": "Pbam", "share_of_atoms": 0.393, "formation_energy_eV_per_atom": -1.35, "structure_is_by_analogy": true}], "energy_above_that_mixture_meV_per_atom": -38}, "structure": {"cell": {"a": 12.979, "b": 6.329, "c": 7.934, "beta": 116.13}, "sites": [["Rb", "4i", 0.0104, 0, 0.2359], ["Rb", "4i", 0.3451, 0, 0.254], ["Te", "4i", 0.3253, 0, 0.7768], ["O", "4i", 0.1709, 0, 0.6247], ["O", "4i", 0.4097, 0, 0.6441], ["O", "8j", 0.1419, 0.2635, 0.0776]], "relaxed_in": "r²SCAN", "before_relaxation": {"source": "a calculated one from the Open Quantum Materials Database", "space_group": "C2/m", "cell": {"a": 12.771, "b": 6.249, "c": 7.836, "beta": 115.89}, "sites": [["Rb", "4i", 0.0129, 0, 0.2398], ["Rb", "4i", 0.3457, 0, 0.2574], ["Te", "4i", 0.3254, 0, 0.7786], ["O", "4i", 0.1675, 0, 0.6233], ["O", "4i", 0.4122, 0, 0.643], ["O", "8j", 0.1413, 0.2582, 0.0721]]}}, "notes_on_the_results": {"notes": ["Another structure of this formula, one built by analogy with a form of Li₂TeO₄, in space group P4_122, lies 2 meV per atom below the crystal, which counts as a tie, and its volume is about 8% smaller.", "No moments survive from a start with parallel spins.", "The band gap is indirect, from the zone-boundary point k = (1, 0, −0.5) to Γ. The least direct gap lies at Γ. Here k is in the reciprocal axes of the conventional cell."]}, "run_times": {"relaxation_and_ground_state": ["The learned potential PET-MAD, first guess at the structure, which DFT may not use (14 atoms): 9 s on 4 vCPUs (AMD EPYC).", "r²SCAN single point, 3 runs (14 atoms): from 6 s (30 k-points) to 22 s (36 k-points, spin-polarised) on 4 vCPUs (Intel Xeon), summing to 44 s.", "r²SCAN relaxation (14 atoms, 36 k-points, 5 steps): 7 s on 16 vCPUs (Intel Xeon).", "r²SCAN single point with band energies (14 atoms, 36 k-points, bands at 80 k-points): 6 s on 16 vCPUs (AMD EPYC).", "r²SCAN single point with band energies, 2 runs (14 atoms, 36 k-points): 10 s (bands at 18 k-points) and 14 s (bands at 15 k-points) on 4 vCPUs (Intel Xeon).", "r²SCAN+SOC single point with band energies (14 atoms, 30 k-points, bands at 12 k-points): 16 s on 16 vCPUs (Intel Xeon).", "Together these used 13 vCPU-minutes."]}}